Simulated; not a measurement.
{"material": "amorphous Ga₄₁In₃₁Ge₁₅Sn₁₃ oxide", "nominal_atomic_percent": {"Ga": 15.53, "Ge": 5.68, "In": 11.74, "O": 62.12, "Sn": 4.92}, "how_its_cells_were_made": "The learned potential PET-MAD-S 1.6 cooled 6 melts of about 102 atoms (starting temperature 3200 to 3700 K) at 70 to 82 K/ps, with its pressure corrected to DFT's, to 45% of their starting temperature, and then to 300 K in a few ps. VASP, in r²SCAN+rVV10 without spin, then relaxed each glass's atoms and volume at 0 K. Springs kept the hot anions from pairing. So fast a quench leaves more disorder than a real glass has, and the composition may really crystallise or unmix.", "cell": "Number 4 of 6. One cell's values scatter about the glass's.", "atoms_in_the_cell": {"Ga": 15, "Ge": 6, "In": 11, "O": 61, "Sn": 5}, "structure": {"method": "A learned potential's quench, last relaxed in r²SCAN+rVV10 by our DFT code.", "cubic_cell_side_angstrom": 10.901, "positions_angstrom": {"Ga": [[8.18, 8.81, 9.89], [4.24, 0.97, 0.84], [6.63, 8.07, 7.52], [8.77, 5.78, 4.07], [9.73, 0.72, 10.03], [3.11, 7.42, 3.59], [6.18, 7.63, 4.61], [9.06, 8.84, 5.59], [3.05, 4.51, 6.3], [1.51, 5.15, 8.76], [0.71, 10.23, 7.29], [2.16, 8.12, 9.86], [5.98, 4.64, 4.7], [1.71, 0.43, 9.97], [2.35, 3.51, 0.68]], "Ge": [[6.82, 4.77, 7.82], [0.44, 6.23, 5.37], [4.49, 5.28, 1.92], [7.59, 2.99, 2.72], [7.91, 8.18, 2.04], [9.75, 1.05, 5.59]], "In": [[10.9, 5.77, 1.54], [4.12, 2.52, 9.09], [4.5, 5.92, 9.34], [6.83, 1.25, 10.3], [4.76, 9.99, 8.93], [9.68, 0.42, 2.65], [4.16, 2.45, 3.78], [2.38, 10.62, 3.67], [0.7, 3.42, 3.87], [6.38, 1.72, 6.46], [3.12, 8.03, 6.58]], "O": [[8.51, 7.47, 8.52], [0.58, 10.26, 2.82], [0.38, 1.01, 6.47], [2.86, 2.98, 7.37], [9.34, 10.44, 4.71], [7.17, 6.07, 5.01], [6.23, 2.86, 3.87], [3.91, 7.87, 9.6], [10.18, 1.93, 4.11], [8.55, 6.52, 2.33], [5.75, 1.19, 8.39], [8.74, 2.25, 9.81], [0.22, 6.2, 7.16], [8.66, 3.99, 3.66], [2.99, 0.5, 8.48], [0.33, 3.82, 9.07], [6.69, 8.59, 3.15], [8.39, 1.4, 6.57], [1.93, 9.68, 10.82], [8.24, 10.64, 10.39], [1.77, 7.35, 5.02], [4.11, 4.31, 4.86], [7.21, 3.76, 1.22], [6.37, 3.8, 6.34], [7.44, 7.7, 0.39], [8.56, 4.47, 7.5], [7.96, 1.39, 2.16], [1.36, 4.6, 5.5], [4.54, 1.26, 5.61], [3.78, 3.64, 1.9], [1.55, 8.68, 8.09], [2.16, 1.89, 4.49], [5.33, 5.78, 0.42], [5.2, 2.34, 0.02], [10.12, 8.75, 10.16], [3.41, 9.06, 3.05], [9.73, 7.19, 5.04], [2.6, 1.75, 10.9], [0.86, 7.56, 1.57], [4.82, 8.94, 7.16], [5.81, 5.52, 3.0], [5.14, 10.59, 10.85], [10.75, 0.48, 0.64], [10.1, 9.19, 7.07], [5.23, 4.15, 8.55], [2.22, 10.19, 5.95], [7.25, 8.62, 5.87], [0.9, 3.84, 1.75], [6.7, 9.23, 8.89], [6.0, 6.37, 7.71], [9.18, 9.33, 1.92], [0.98, 6.68, 9.72], [3.79, 0.87, 2.55], [2.85, 4.46, 10.05], [9.47, 5.28, 0.13], [3.04, 6.15, 2.3], [10.75, 5.44, 3.76], [7.4, 4.89, 9.62], [4.43, 7.24, 4.97], [0.24, 0.29, 8.91], [2.94, 5.84, 7.61]], "Sn": [[7.43, 5.59, 0.59], [2.68, 1.22, 6.43], [0.2, 9.31, 1.04], [10.48, 7.65, 8.42], [9.31, 4.12, 9.31]]}}, "density": {"method": "The volume that VASP's r²SCAN+rVV10 gave after the learned potential's quench.", "known_error": "It was 4% from the measured density (root mean square) in 45 oxide glasses and dense films.", "g_per_cm3": 5.53}, "thermal_conductivity": {"method": "Calculated by the harmonic theory of Allen and Feldman, in r²SCAN+rVV10 without spin, by our plane-wave PAW DFT code. That relaxed the cell's atoms again at its volume, to 0.003 eV/Å, and found its force constants by perturbation theory, at 500 eV and Γ. They were interpolated to 4×4×4 wavevectors, with the long-ranged forces of the Born charges. A mode's diffusivity sums its couplings to the others by the heat flux, and we gave that sum's delta function a Gaussian's standard deviation of 1.1 meV, which is four spacings of the lower half of the modes. The modes have Bose–Einstein statistics, and the structure is frozen at every temperature. Anharmonicity, the long free paths of sound waves, any electrons' heat and a film's interfaces are left out.", "known_error": "It usually reads low, and it failed its check on films. For about 55 bulk oxide glasses at room temperature, it gave a median 0.8 of the measured value, and 0.65 to 1.1 for eight in ten. About a quarter of those were measured as diffusivities, which we multiplied by our own heat capacities. For 19 oxide and nitride films the median was 0.8 too, but that range was 0.5 to 1.6, and it predicted the changes between one laboratory's films no better than assuming none. In–Zn and In–Ga–Zn oxides read 0.45 to 0.75, and no oxide of Hf or Zr could be checked. Other temperatures are nearly unchecked, and the cold values can be much lower still, as Si₃N₄'s was at 100 K.", "at_300_k_w_per_m_k": 0.668, "along_x_y_and_z_at_300_k_w_per_m_k": [0.719, 0.631, 0.653], "by_temperature_w_per_m_k": {"100 K": 0.393, "150 K": 0.504, "200 K": 0.579, "250 K": 0.631, "300 K": 0.668, "400 K": 0.714, "500 K": 0.739, "600 K": 0.754}}, "dielectric_response": {"method": "Perturbation theory in r²SCAN+rVV10 by our DFT code, on a shifted 2×2×2 mesh, with the ions' part from the harmonic modes at Γ. One soft mode can dominate that part in a cell.", "known_error": "These weren't themselves checked against measurements. In 356 oxide cells both constants were a median 2% above those of a method in VASP, whose static constant erred by about 25% against measured oxides. That one was 1.6 to 1.8 times too high for five of nine films with much La or Zr, and only 0.4 to 0.6 of the four highest measured constants, those of Nb₂O₅, SrTa₂O₆, LaLuO₃ and a bismuth borate.", "electronic_dielectric_constant": 3.72, "static_dielectric_constant": 13.0, "mean_born_charges_e": {"Ga": 2.93, "Ge": 3.42, "In": 3.25, "O": -1.96, "Sn": 3.88}}, "run_times": ["r²SCAN+rVV10 relaxation, perturbation theory with a field and Allen–Feldman sums in our DFT code (98 atoms): 631 s on 16 vCPUs (AMD EPYC)."]}